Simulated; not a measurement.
{"formula": "Sr2InSn2", "space_group": "C2/m", "property": "relaxed structure and formation energy", "method": {"name": "r²SCAN", "program": "dft", "known_error": "On alloys and other crystals with few anions or none in our tests, it missed measured formation enthalpies by 0.05 eV per atom and volumes by 1.5% on average. Its competing phases and elements may have used any of our builds. Put on one zero, their energies agreed within 0.13 meV per atom in nine of ten, but about one magnetic run in fifty ended in another state."}, "notes": ["A learned potential took the relaxation's first steps, and DFT finished it. No distortion of lower symmetry was looked for, except any that an order of spins or orbitals brings, so the crystal may be unstable against one.", "The values with spin–orbit coupling rest on a further run, with no atom moved. All the others leave it out.", "The hull is built from a list of measured and predicted phases of these elements, in the same method. Most of those were relaxed by a learned potential and then loosely by DFT, which in a few left the potential's cell as it was.", "The states at the Fermi level are averaged over about 0.1 eV.", "A label such as Sr1 counts that element's sites, in the structure's order.", "The formation energy is relative to fcc Sr (ferromagnetic in r²SCAN, unlike the real metal; the moments lower that metal by about 8 meV per Sr atom), tetragonal In and grey Sn.", "Our list of phases has no other structure of this formula, so none was compared.", "r²SCAN puts grey tin, the reference for Sn, about 0.1 eV per atom too far below white tin, the metal (against the real difference in Mehl et al., arXiv:2010.07168). So a metal's formation energy can be about 0.1 eV too high for each Sn atom, as our fit to measured intermetallics also finds, with a wide scatter. That changes its energy above the hull only where elemental Sn is a competing phase."], "structure": {"cell": {"a": 12.509, "b": 4.944, "c": 11.664, "beta": 116.14}, "sites": [["Sr", "4i", 0.0054, 0, 0.1732], ["Sr", "4i", 0.178, 0, 0.6051], ["In", "4i", 0.3045, 0, 0.1533], ["Sn", "4i", 0.3471, 0, 0.9214], ["Sn", "4i", 0.4638, 0, 0.6071]], "relaxed_in": "r²SCAN", "before_relaxation": {"source": "a calculated one from the Alexandria database", "space_group": "C2/m", "cell": {"a": 12.497, "b": 4.987, "c": 11.674, "beta": 115.92}, "sites": [["Sr", "4i", 0.0055, 0, 0.1749], ["Sr", "4i", 0.1798, 0, 0.6059], ["In", "4i", 0.302, 0, 0.1551], ["Sn", "4i", 0.3517, 0, 0.925], ["Sn", "4i", 0.4627, 0, 0.6064]]}}, "values": {"formation_energy_eV_per_atom": -0.655, "energy_above_hull_meV_per_atom": 43, "cohesive_energy_eV_per_atom": 3.16, "band_gap_eV": 0.0, "states_at_fermi_level_per_eV_per_atom": 0.27, "unenhanced_sommerfeld_coefficient_mJ_per_K2_per_mol_of_atoms": 0.63, "density_g_per_cm3": 5.41, "volume_Å3_per_atom": 32.38, "magnetic_order": "none", "formation_energy_with_spin_orbit_eV_per_atom": -0.658, "band_gap_with_spin_orbit_eV": 0.0, "states_at_fermi_level_with_spin_orbit_per_eV_per_atom": 0.26, "dimensions_of_bonding": 3, "is_polar": false, "nearest_neighbours_Å": {"In–Sn": 2.98, "Sn–Sn": 3.01, "Sr–Sn": 3.35}, "neighbours": {"Sr1": "7 Sn at 3.46 to 4.05 Å, 4 In (2 at 3.46, 1 at 3.85 and 1 at 4.06 Å) and 2 Sr at 3.98 and 4.14 Å", "Sr2": "6 Sn at 3.35 to 3.65 Å, 2 In at 3.68 Å and 2 Sr at 4.03 and 4.14 Å", "In": "4 Sn (1 at 2.98, 2 at 3.00 and 1 at 3.01 Å), 6 Sr at 3.46 to 4.06 Å and 2 In at 4.06 Å", "Sn1": "3 In (1 at 2.98 and 2 at 3.00 Å), 5 Sr (1 at 3.35, 2 at 3.54 and 2 at 3.68 Å) and 1 Sn at 3.44 Å [1 more Sr at 4.05 Å]", "Sn2": "1 Sn at 3.01 Å, 1 In at 3.01 Å (Sn–Sn–In 105°) and 7 Sr at 3.39 to 3.65 Å"}, "lowest_mixture_of_other_formulas": [{"formula": "SrInSn", "space_group": "P6_3/mmc", "share_of_atoms": 0.6, "formation_energy_eV_per_atom": -0.633, "structure_is_by_analogy": true}, {"formula": "SrSn", "space_group": "Cmcm", "share_of_atoms": 0.4, "formation_energy_eV_per_atom": -0.795, "structure_is_from": "the Materials Project"}], "energy_above_that_mixture_meV_per_atom": 43}, "notes_on_the_results": {"notes": ["The relaxed crystal is itself among the listed phases, one from Alexandria.", "No moments survive from a start with parallel spins.", "It has no gap, as the valence and conduction bands overlap, by at least 0.33 eV.", "With spin–orbit coupling it has no gap, as the valence and conduction bands overlap by at least 0.27 eV. Without it there is none, as they overlap by at least 0.33 eV. The two overlaps come from different k-points, so a change in them needn't all be the coupling's."]}, "run_times": {"relaxation_and_ground_state": ["The learned potential PET-MAD, first guess at the structure, which DFT may not use (10 atoms): 17 s on 4 vCPUs (AMD EPYC).", "r²SCAN single point, 2 runs (10 atoms): 14 s (120 k-points, light settings) and 20 s (30 k-points, spin-polarised) on 4 vCPUs (AMD EPYC).", "r²SCAN single point, 2 runs (10 atoms): 10 s (288 k-points) and 11 s (120 k-points, spin-polarised, light settings) on 16 vCPUs (AMD EPYC).", "r²SCAN relaxation (10 atoms, 128 k-points, 6 steps): 16 s on 16 vCPUs (AMD EPYC).", "r²SCAN single point with band energies, 3 runs (10 atoms, 144 k-points): from 11 s (bands at 49 k-points) to 21 s (bands at 218 k-points) on 16 vCPUs, summing to 43 s.", "r²SCAN single point with density of states (10 atoms, 64 k-points, 512-point k-mesh for the density of states): 17 s on 16 vCPUs (AMD EPYC).", "r²SCAN+SOC single point with density of states (10 atoms, 64 k-points, 512-point k-mesh for the density of states): 51 s on 16 vCPUs (AMD EPYC).", "r²SCAN+SOC single point with band energies (10 atoms, 64 k-points, bands at 12 k-points): 15 s on 16 vCPUs (AMD EPYC).", "Together these used 47 vCPU-minutes."]}}